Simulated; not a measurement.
{"formula": "Rh3Pt2B2", "space_group": "C2/m", "property": "orbital make-up of the electronic states", "method": {"name": "r²SCAN, with Löwdin's projections of the states", "program": "our DFT code", "known_error": "In our tests on 61 crystals, our DFT code and VASP agreed within 0.05 eV on a centre and 1 point on a share nine times in ten, but another choice of orbitals often changes a share by 10 to 60% of itself, and typically moves a centre by 0.1 eV, or by 0.3 for an early metal's d and 0.7 for a metal's p."}, "notes": ["Our DFT code projects the states on free atoms' orbitals, made orthogonal by Löwdin's method, and our own script averages over energy, so counts and shares are approximate.", "A shell's centre is the mean energy of the middle 80% of its filled states, over all its element's atoms, and its marks are the means around their 10% and 90% points. Its count includes its share of the bonds, so a formally empty shell has one too.", "Energies are from the Fermi level, and states are counted down to −12 eV, or −17 for B 2p. A shell may have gaps between its marks, so its centre is a mean and needn't be a level. Weight in a distant band can pull a mark far out, and the centre too.", "Densities of states are of both spins, and are converged to about 5%, except beside narrow peaks and in dips. Those at the Fermi level are averaged over about 0.1 eV, so beside a steep edge they take in its tail.", "The rest of the states lies in shells that aren't named, such as most elements' outer s, or in no orbital, as between the atoms. Most metals' empty p shells aren't projected on, so their neighbours' counts and shares take in part of that weight.", "These states are calculated without spin–orbit coupling, which would split Pt 5d."], "caution": "The crystal's structure or ground state is in some doubt; see the notes after the results.", "values": {"filled_shells": {"Rh 4d": {"electrons_per_atom": 8.2, "centre_eV": -2.97, "lower_mark_eV": -6.0, "upper_mark_eV": -0.6}, "Pt 5d": {"electrons_per_atom": 8.9, "centre_eV": -3.57, "lower_mark_eV": -6.3, "upper_mark_eV": -0.9}, "B 2p": {"electrons_per_atom": 2.4, "centre_eV": -5.22, "lower_mark_eV": -7.4, "upper_mark_eV": -2.1}}, "states_at_the_fermi_level_per_eV_per_atom": 0.85, "mean_states_per_eV_per_atom_in_ranges_from_the_fermi_level": {"−1.5 to 0 eV": 0.99, "−0.3 to 0 eV": 0.96, "0 to 0.3 eV": 0.65, "0 to 1.5 eV": 0.42}, "shares_at_the_fermi_level_percent": {"Rh 4d": 67, "Pt 5d": 25, "B 2p": 3, "the rest": 5}, "states_at_the_fermi_level_per_eV_per_atom_of_its_element": {"Rh 4d": 1.33, "Pt 5d": 0.75, "B 2p": 0.097}}, "structure": {"cell": {"a": 9.04, "b": 2.822, "c": 7.193, "beta": 110.36}, "sites": [["Rh", "2a", 0, 0, 0], ["Rh", "4i", 0.1089, 0, 0.4123], ["Pt", "4i", 0.3261, 0, 0.2094], ["B", "4i", 0.3484, 0, 0.7753]], "relaxed_in": "r²SCAN", "starting_structure": "a calculated one from the Alexandria database"}, "ground_state": {"method": "r²SCAN", "program": "our DFT code", "energy_above_hull_meV_per_atom": 98, "magnetic_order": "ferromagnetic", "kind_of_order_is_decided_in_this_method": false}, "notes_on_the_results": {"notes": ["Within 1.5 eV of the Fermi level the density of states, per eV and atom and averaged over about 0.1 eV, is highest (1.08) at −1.20 eV. Within 1.5 eV of the Fermi level it is lowest (0.32) at the upper end of that range.", "The remaining notes are on the crystal's structure and ground state.", "The magnetic order is undecided, since the lowest states are too close to rank with confidence. DFT often gives a metal weak moments that the real one lacks, so this one's may not be real.", "The moments vanish in a run with spin–orbit coupling, so the magnetic order that is given may exist only without it."]}, "run_times": {"this_property": ["Our DFT code, r²SCAN single point with density of states (7 atoms, 14×14×14 k-mesh, 25×25×25 k-mesh for the density of states, spin-polarised): 4.9 min on 16 vCPUs (Intel Xeon)."]}}